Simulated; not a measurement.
{"series": "cyclo[CH(CH(CH3)2)CH2CH2CH(CH3)CH2CH2]*, on the clean faces of conductors", "what_changes": "the face", "about": "These values are gathered from the members' own records, and the series may have further members that aren't given here. A pair of members is compared in the methods that have both. The methods disagree on it if two put it in opposite orders, each by more than any stated margin, and it's otherwise too close to tell if one is within that margin. Signs are counted likewise. A percentage is null where the mean size is within the margin. Agreement between methods doesn't show that they're right.", "quantities": [{"quantity": "the energy of cyclo[CH(CH(CH3)2)CH2CH2CH(CH3)CH2CH2](g) → cyclo[CH(CH(CH3)2)CH2CH2CH(CH3)CH2CH2]*, in eV", "methods_and_checks": ["Plane-wave PAW DFT. rev-vdW-DF2 made the structures and vibrations, from starts that learned potentials proposed, and r²SCAN+rVV10, optB88-vdW and RPBE are single points on those structures. optB88-vdW is close kin to rev-vdW-DF2, so their agreement shows little, and RPBE has no dispersion, so it binds large fragments too weakly. A star marks what is adsorbed. Each fragment is alone in its cell on a clean face, where a film that grows is crowded and rough. Energies are electronic, with no zero-point energy unless they say so. Against 9 binding energies of H, O and small molecules on Ru, Rh and Ir, derived from measurements, the mean absolute error was 0.33 eV (29% of the mean size) in rev-vdW-DF2, 0.49 (43%) in r²SCAN+rVV10, 0.33 (29%) in optB88-vdW and 0.29 (25%) in RPBE. In rev-vdW-DF2, all of them were too strong. RPBE's error is mostly that of NH₃ and two alkanes, which it binds too weakly or not at all. In rev-vdW-DF2, 7 differences between them of over 0.2 eV (0.61 on average) were 25% off, and 100% had the right sign. So rev-vdW-DF2 missed our pass mark (0.2 eV and 25%, with differences under 50% off and 85% right in sign). Trends between faces are barely tested. No measured case had a halogen, a precursor or a large ligand, or was on Mo or a compound."], "members": [{"member": "Ru(0001)", "rev-vdW-DF2": -1.1, "r²SCAN+rVV10": -1.41, "optB88-vdW": -1.23, "RPBE": 0.6}, {"member": "Ru(10-11)", "rev-vdW-DF2": -1.24, "r²SCAN+rVV10": -1.53, "optB88-vdW": -1.39, "RPBE": 0.43}, {"member": "Ru(10-15)", "rev-vdW-DF2": -1.31, "r²SCAN+rVV10": -1.7, "optB88-vdW": -1.41, "RPBE": 0.48}], "agreement": {"margin": 0.05, "all methods but RPBE": {"on_each_member's_sign": {"agree": 3, "disagree": 0}, "on_each_pair's_order": {"agree": 2, "disagree": 0, "too_close_to_tell": 1}}, "all methods": {"on_each_member's_sign": {"agree": 0, "disagree": 3}, "on_each_pair's_order": {"agree": 2, "disagree": 0, "too_close_to_tell": 1}}, "r²SCAN+rVV10 against rev-vdW-DF2": {"on_each_member's_sign": {"agree": 3, "disagree": 0}, "on_each_pair's_order": {"agree": 3, "disagree": 0}, "mean_difference": -0.33, "mean_absolute_difference_as_percent_of_the_mean_size": 27.1, "mean_absolute_difference_in_changes_between_members_as_percent_of_their_mean_size": 47.6}, "optB88-vdW against rev-vdW-DF2": {"on_each_member's_sign": {"agree": 3, "disagree": 0}, "on_each_pair's_order": {"agree": 2, "disagree": 0, "too_close_to_tell": 1}, "mean_difference": -0.127, "mean_absolute_difference_as_percent_of_the_mean_size": 10.4, "mean_absolute_difference_in_changes_between_members_as_percent_of_their_mean_size": 23.8}, "RPBE against rev-vdW-DF2": {"on_each_member's_sign": {"agree": 0, "disagree": 3}, "on_each_pair's_order": {"agree": 2, "disagree": 0, "too_close_to_tell": 1}, "mean_difference": 1.72, "mean_absolute_difference_as_percent_of_the_mean_size": 141.4, "mean_absolute_difference_in_changes_between_members_as_percent_of_their_mean_size": 57.1}}}]}